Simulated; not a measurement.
{"formula": "La6Rh4Ag", "space_group": "Cmcm", "property": "plasma frequency and Fermi velocity", "method": {"name": "r²SCAN", "program": "The DFT code and BoltzTraP2 26.3.1", "known_error": "In our tests on 28 metals, its plasma frequencies missed the measured ones by 13% in the median and were mostly too high, most of all in the magnets Fe and FeSn, at 1.7 and 2.6 times the measured."}, "notes": ["BoltzTraP2 interpolated the bands from 3085 irreducible k-points. The sums over the Fermi surface are at 300 K, without spin–orbit coupling. The plasma frequency is Drude's, unscreened. All electrons are taken to have one mean free path λ, which isn't calculated. Correlations that make electrons heavier are left out."], "structure": {"cell": {"a": 4.203, "b": 13.851, "c": 21.091}, "sites": [["La", "4a", 0, 0, 0], ["La", "4c", 0, 0.1648, 0.25], ["La", "8f", 0, 0.2678, 0.5847], ["La", "8f", 0, 0.4608, 0.155], ["Rh", "8f", 0, 0.1007, 0.1304], ["Rh", "8f", 0, 0.3634, 0.0451], ["Ag", "4c", 0, 0.8429, 0.25]], "relaxed_in": "r²SCAN", "starting_structure": "a calculated one from the Alexandria database"}, "values": {"plasma_frequency_eV": 2.31, "rms_fermi_velocity_1e5_m_per_s": 3.27, "resistivity_times_mean_free_path_1e-16_ohm_m2": 32.1, "lowest_plasma_frequency_eV": 2.24, "highest_plasma_frequency_eV": 2.36, "resistivity_times_mean_free_path_along_best_axis_1e-16_ohm_m2": 29.9, "resistivity_times_mean_free_path_along_worst_axis_1e-16_ohm_m2": 34.2}, "ground_state": {"method": "r²SCAN", "program": "dft", "energy_above_hull_meV_per_atom": 39, "magnetic_order": "none"}, "notes_on_the_results": {"notes": ["The plasma frequency is 2.36 eV along b, 2.33 along c and 2.24 along a, with a root mean square of 2.31. On their own k-mesh, these sums have 0.53 states per eV and atom at the Fermi level.", "The resistivity times λ is 29.9 × 10⁻¹⁶ Ω m² along c, 32.3 along b and 34.2 along a, with a harmonic mean of 32.1."]}, "run_times": {"this_property": ["r²SCAN single point with band energies, 18 runs (22 atoms, 80 k-points): from 72 s (bands at 44 k-points) to 4.8 min (bands at 320 k-points) on 16 vCPUs (Intel Xeon), summing to 55 min.", "BoltzTraP2, band interpolation and Boltzmann transport, 6 runs (22 atoms, 12 bands): from 2 s (44 irreducible k-points) to 51 s (3,085 irreducible k-points) on 4 vCPUs (Intel Xeon), summing to 73 s.", "Together these used 15 vCPU-hours."]}}